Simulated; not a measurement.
{"formula": "RaTeSe2", "space_group": "Pm", "property": "band gap", "method": {"name": "HSE06, without phonons or spin–orbit coupling, but for the values that name the coupling", "program": "dft", "known_error": "In our tests HSE06 closed several narrow gaps, of up to 0.3 eV, and an optical one of 0.75 eV. A zero can also be false where the real crystal has a lower symmetry."}, "notes": ["The calculation keeps the crystal's symmetry, so it could miss a gap that needs orbitals or charges to order, or atoms to pair.", "The remaining notes are on the crystal's structure and ground state.", "Nearly all the compounds of Ra from which the hull is built are copies of like elements' compounds, so a missing competing phase is likelier than usual."], "values": {"band_gap_eV": 0.0, "band_gap_with_spin_orbit_eV": 0.0}, "structure": {"cell": {"a": 4.418, "b": 5.438, "c": 5.483, "beta": 90.42}, "sites": [["Ra", "1a", 0, 0, 0], ["Te", "1b", 0.3605, 0.5, 0.5406], ["Se", "1a", 0.5032, 0, 0.4994], ["Se", "1b", 0.5091, 0.5, 1.0043]], "relaxed_in": "r²SCAN+rVV10", "starting_structure": "a guess, made by putting other elements into another crystal's structure, with its cell estimated from like compounds, by learned potentials and a fit to DFT's volumes"}, "ground_state": {"method": "r²SCAN+rVV10", "program": "dft", "energy_above_hull_meV_per_atom": 1, "band_gap_eV": 0.0, "band_gap_with_spin_orbit_eV": 0.0, "magnetic_order": "none"}, "notes_on_the_results": {"notes": ["The valence and conduction bands overlap, by at least 0.21 eV.", "When HSE06 is made self-consistent with spin–orbit coupling, any gap is still under 0.05 eV."]}, "run_times": {"this_property": ["HSE06 single point with band energies (4 atoms, 108 k-points, bands at 7 k-points): 24 s on 16 vCPUs (AMD EPYC).", "HSE06+SOC single point with band energies (4 atoms, 108 k-points, bands at 4 k-points): 2.0 h on 32 vCPUs (Intel Xeon).", "Together these used 65 vCPU-hours."]}}